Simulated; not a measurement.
{"formula": "Li5MnCl8", "space_group": "Cmmm", "property": "band gap", "method": {"name": "HSE06, without phonons or spin–orbit coupling", "program": "dft", "known_error": "In our tests on 44 magnetic insulators of 3d metals, HSE06 missed the measured gap, mostly an edge of absorption, by 0.7 eV on average, and was usually too wide."}, "notes": ["Whether the gap is direct is judged in the zone of the magnetic cell, which is twice as large as the crystal's primitive cell and folds its bands.", "The remaining notes are on the crystal's structure and ground state.", "r²SCAN+U can choose the wrong magnetic order, or give one to a crystal that really has none."], "structure": {"cell": {"a": 7.12, "b": 10.662, "c": 7.11}, "sites": [["Li", "2a", 0, 0, 0], ["Li", "8m", 0.25, 0.25, 0.2429], ["Mn", "2d", 0, 0, 0.5], ["Cl", "4i", 0, 0.243, 0], ["Cl", "4j", 0, 0.242, 0.5], ["Cl", "8o", 0.231, 0, 0.2685]], "relaxed_in": "r²SCAN+U (U = 1.7 eV on Mn)", "starting_structure": "a calculated one, made by putting other elements into a structure from the Materials Project or the Crystallography Open Database and relaxing it with the learned potential PET-OMat"}, "values": {"band_gap_eV": 1.97, "gap_type": "direct", "least_direct_gap_eV": 1.97, "sizes_of_the_largest_moments_within_atomic_spheres_μB": {"Mn": 3.76}}, "ground_state": {"method": "r²SCAN+U", "program": "dft", "energy_above_hull_meV_per_atom": 4, "band_gap_eV": 0.86, "magnetic_order": "antiferromagnetic"}, "run_times": {"this_property": ["HSE06 single point with band energies (28 atoms, 16 k-points, bands at 3 k-points, spin-polarised): 76 s on 16 vCPUs (Intel Xeon)."]}}